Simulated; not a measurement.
{"formula": "Li2Mg3F8", "space_group": "Cmce", "property": "effective masses", "method": {"name": "r²SCAN without spin–orbit coupling or phonons, as the bare bands' conductivity masses, averaged over each edge's carriers at 300 K", "program": "The DFT code and BoltzTraP2 26.3.1", "known_error": "We have no test on bands as narrow as its holes', whose masses depend strongly on the functional, and whose real carriers often hop as small polarons, while in our tests the electrons' masses of 12 semiconductors were 8% off HSE06's."}, "notes": ["A carrier's mass is the harmonic mean over directions.", "The distance to the next band is the least at one k-point, among the states within 0.1 eV of the edge.", "Coordinates of k are in the reciprocal axes of the conventional cell.", "The remaining notes are on the crystal's structure and ground state.", "The gap of a halide in r²SCAN is typically 25 to 35% too narrow, by our tests."], "structure": {"cell": {"a": 6.018, "b": 11.446, "c": 8.284}, "sites": [["Li", "8f", 0, 0.1186, 0.3892], ["Mg", "4a", 0, 0, 0], ["Mg", "8e", 0.25, 0.3551, 0.25], ["F", "8f", 0, 0.0179, 0.7587], ["F", "8f", 0, 0.2512, 0.7563], ["F", "16g", 0.2438, 0.1156, 0.9834]], "relaxed_in": "r²SCAN", "starting_structure": "a calculated one from the Alexandria database"}, "values": {"electron_mass_mₑ": 0.61, "electron_masses_by_direction_mₑ": {"along a": 0.6, "along c": 0.61, "along b": 0.61}, "electron_density_of_states_mass_mₑ": 0.6, "effective_density_of_conduction_states_at_300_K_per_cm3": 1.2e+19, "conduction_bottom_at": "Γ", "distance_to_the_next_conduction_band_eV": 1.95, "hole_mass_mₑ": 6.0, "hole_masses_by_direction_mₑ": {"along b": 2.4, "along c": 26, "along a": 26}, "hole_density_of_states_mass_mₑ": 11, "effective_density_of_valence_states_at_300_K_per_cm3": 9.6e+20, "valence_top_at": "zone-boundary point k = (0, 1, 0)", "distance_to_the_next_valence_band_eV": 0.0}, "ground_state": {"method": "r²SCAN", "program": "dft", "energy_above_hull_meV_per_atom": 52, "magnetic_order": "none"}, "run_times": {"this_property": ["r²SCAN single point with band energies, 5 runs (26 atoms, 45 k-points): from 12 s (bands at 45 k-points) to 30 s (bands at 320 k-points) on 16 vCPUs (Intel Xeon), summing to 2.0 min.", "BoltzTraP2, band interpolation and Boltzmann transport (26 atoms, 6 bands, 395 irreducible k-points): 4 s on 4 vCPUs (Intel Xeon).", "Together these used 32 vCPU-minutes."]}}